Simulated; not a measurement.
{"formula": "Cs3PmTm2S6", "space_group": "C2/m", "property": "relaxed structure and formation energy", "method": {"name": "r²SCAN+rVV10", "program": "our DFT code"}, "notes": ["A learned potential took the relaxation's first steps, and DFT finished it. No distortion of lower symmetry was looked for, except any that an order of spins or orbitals brings, so the crystal may be unstable against one.", "The hull is built from a list of measured and predicted phases of these elements, in the same method. Most of those were relaxed by a learned potential and then loosely by DFT, which in a few left the potential's cell as it was.", "The density takes Pm's mass number as 145.", "A label such as Cs1 counts that element's sites, in the structure's order.", "The formation energy is relative to bcc Cs, double hcp Pm, hcp Tm (taken without spin, though weak 5d moments would lower that metal by about 25 meV per atom in r²SCAN with 4f frozen) and orthorhombic S₈.", "Our list of phases has no other structure of this formula, so none was compared.", "Pm and Tm are calculated as trivalent, with their 4f electrons held in the core, so those moments and levels are left out. Their PAW files are pslibrary's, regenerated with an added f projector that was set by agreement with VASP.", "Holding 4f in the core leaves false steps in formation energy from one lanthanide to the next. The energy above the hull mostly cancels these steps. A frozen 4f shell overstates the lanthanides' contraction. In our r²SCAN tests against measured cells, insulators' volumes were typically 2% too large with Pr or Nd and 1 to 2% too small with Dy to Tm, against 0.5% too large with Y, La or Lu. Tm's empty 4f level may really lie below the conduction band, and narrow the gap.", "Promethium has no stable isotope, so this crystal is radioactive.", "The gap in r²SCAN+rVV10 is usually too narrow, unless a real 4f level lies inside it."], "structure": {"cell": {"a": 7.025, "b": 12.167, "c": 8.354, "beta": 106.29}, "sites": [["Cs", "2a", 0, 0, 0], ["Cs", "4g", 0, 0.3353, 0], ["Pm", "2d", 0, 0.5, 0.5], ["Tm", "4h", 0, 0.1668, 0.5], ["S", "4i", 0.2167, 0, 0.6821], ["S", "8j", 0.2331, 0.328, 0.6831]], "relaxed_in": "r²SCAN+rVV10", "before_relaxation": {"source": "a calculated one from the Alexandria database", "space_group": "C2/m", "cell": {"a": 7.117, "b": 12.327, "c": 8.407, "beta": 106.39}, "sites": [["Cs", "2a", 0, 0, 0], ["Cs", "4g", 0, 0.3347, 0], ["Pm", "2d", 0, 0.5, 0.5], ["Tm", "4h", 0, 0.1667, 0.5], ["S", "4i", 0.2171, 0, 0.6809], ["S", "8j", 0.2321, 0.3284, 0.6815]]}}, "values": {"formation_energy_eV_per_atom": -2.161, "energy_above_hull_meV_per_atom": 7, "band_gap_eV": 2.4, "gap_is_direct": false, "least_direct_gap_eV": 2.71, "density_g_per_cm3": 5.2, "volume_Å3_per_atom": 28.56, "magnetic_order_without_4f_moments": "none", "dimensions_of_bonding": 3, "is_polar": false, "nearest_neighbours_Å": {"Tm–S": 2.73, "Pm–S": 2.82, "Cs–S": 3.41}, "neighbours": {"Cs1": "6 S (2 at 3.41 and 4 at 3.48 Å)", "Cs2": "6 S (2 at 3.42, 2 at 3.47 and 2 at 3.48 Å)", "Pm": "6 S (2 at 2.82 and 4 at 2.83 Å) [PmS₆ octahedron, angles 84 to 96°]", "Tm": "6 S at 2.73 Å [TmS₆ octahedron, angles 84 to 94°]", "S1": "2 Tm at 2.73 Å, 1 Pm at 2.82 Å and 3 Cs (1 at 3.41 and 2 at 3.47 Å)", "S2": "2 Tm at 2.73 Å, 1 Pm at 2.83 Å and 3 Cs (1 at 3.42 and 2 at 3.48 Å)"}, "lowest_mixture_of_other_formulas": [{"formula": "CsTmS2", "space_group": "P6_3/mmc", "share_of_atoms": 0.667, "formation_energy_eV_per_atom": -2.178, "structure_is_from": "the Materials Project"}, {"formula": "CsPmS2", "space_group": "P6_3/mmc", "share_of_atoms": 0.333, "formation_energy_eV_per_atom": -2.147, "structure_is_by_analogy": true}], "energy_above_that_mixture_meV_per_atom": 7}, "notes_on_the_results": {"notes": ["Through its 6 S, Pm shares edges with 6 Tm. Through its 6 S, Tm shares edges with 3 Pm and 3 Tm. That count leaves out Cs.", "No moments survive from a start with parallel spins.", "The band gap is indirect, from Γ to the zone-boundary point k = (0, 1, 0). The least direct gap lies at a point near k = (0.5, 0.39, −0.5). Here k is in the reciprocal axes of the conventional cell."], "on_the_method": {"known_error": "On compounds with a large volume per atom in our tests, it missed measured formation enthalpies by 0.06 eV per atom and volumes by 1.7% on average. Its competing phases and elements may have used any of our builds. Put on one zero, their energies agreed within 0.13 meV per atom in nine of ten, but about one magnetic run in fifty ended in another state."}}, "run_times": {"relaxation_and_ground_state": ["The learned potential PET-OMat, first guess at the structure, which DFT may not use (12 atoms): 6 s on 4 vCPUs (Intel Xeon).", "Our DFT code, r²SCAN+rVV10 single point (12 atoms, 30 k-points, spin-polarised): 11 s on 4 vCPUs (AMD EPYC).", "Our DFT code, r²SCAN+rVV10 single point (12 atoms, 108 k-points): 10 s on 16 vCPUs (Intel Xeon).", "Our DFT code, r²SCAN+rVV10 relaxation (12 atoms, 30 k-points, 5 steps): 11 s on 16 vCPUs (Intel Xeon).", "Our DFT code, r²SCAN+rVV10 single point with band energies, 3 runs (12 atoms, 30 k-points): from 5 s (bands at 36 k-points) to 10 s (bands at 77 k-points) on 16 vCPUs, summing to 23 s.", "Together these used 13 vCPU-minutes."]}}